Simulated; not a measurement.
{"formula": "MgNi2Cu3", "space_group": "P6/mmm", "property": "Bader charges", "method": {"name": "r²SCAN, with Bader's analysis of the density", "program": "our DFT code", "known_error": "In our tests on over 100 crystals, our DFT code's and VASP's mean charges of an element differed by 0.01 e in the median, and by about 0.3 e at most, in perchlorates, where our DFT code's match a calculation with all the electrons."}, "notes": ["A Bader charge is not an oxidation state: in a salt it's usually smaller, and in an alloy it also counts how the atoms share the space.", "Our own script averages the atoms' charges, and gives any maximum of the density on a bond between two like atoms of a non-metal or metalloid to those atoms.", "Electrons between the atoms, as in an electride, count as an atom's unless the density has a maximum there."], "values": {"mean_charges_e": {"Mg": 1.61, "Ni": -0.5, "Cu": -0.2}, "mean_basin_volumes_Å3": {"Mg": 6.3, "Ni": 14.9, "Cu": 13.9}}, "structure": {"cell": {"a": 4.734, "c": 4.016}, "sites": [["Mg", "1a", 0, 0, 0], ["Ni", "2c", "1/3", "2/3", 0], ["Cu", "3g", 0.5, 0, 0.5]], "relaxed_in": "r²SCAN", "starting_structure": "a calculated one from the Alexandria database"}, "ground_state": {"method": "r²SCAN", "program": "our DFT code", "energy_above_hull_meV_per_atom": 96, "magnetic_order": "none"}, "run_times": {"this_property": ["Our DFT code, r²SCAN single point with Bader charges (6 atoms, 1,452 k-points): 16 s on 4 vCPUs (AMD EPYC)."]}}